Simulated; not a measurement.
{"formula": "Er3Ni6Si2", "space_group": "Im-3m", "property": "plasma frequency and Fermi velocity", "method": {"name": "r²SCAN", "program": "Our DFT code and BoltzTraP2 26.3.1", "known_error": "In our tests on 28 metals, its plasma frequencies missed the measured ones by 13% in the median and were mostly too high, most of all in the magnets Fe and FeSn, at 1.7 and 2.6 times the measured."}, "notes": ["BoltzTraP2 interpolated the bands from 1140 irreducible k-points. The sums over the Fermi surface are at 300 K, without spin–orbit coupling. The plasma frequency is Drude's, unscreened. All electrons are taken to have one mean free path λ, which isn't calculated. Correlations that make electrons heavier are left out.", "The remaining notes are on the crystal's structure and ground state.", "Er is calculated as trivalent, with its 4f electrons held in the core, so their moment and levels are left out. Its PAW file is pslibrary's, regenerated with an added f projector that was set by agreement with VASP."], "caution": "Some of these results are doubtful; see the notes after them.", "structure": {"cell": {"a": 8.65}, "sites": [["Er", "12e", 0.2874, 0, 0], ["Ni", "24h", 0, 0.3304, 0.3304], ["Si", "8c", 0.25, 0.25, 0.25]], "relaxed_in": "r²SCAN", "starting_structure": "a calculated one from the Materials Project"}, "values": {"plasma_frequency_eV": 1.41, "rms_fermi_velocity_1e5_m_per_s": 2.26, "resistivity_times_mean_free_path_1e-16_ohm_m2": 60.5}, "ground_state": {"method": "r²SCAN", "program": "our DFT code", "energy_above_hull_meV_per_atom": 0, "magnetic_order_without_4f_moments": "none"}, "notes_on_the_results": {"notes": ["On their own k-mesh, these sums have 0.22 states per eV and atom at the Fermi level.", "In this method it has few carriers, whose number rests on a slight overlap of the bands, so these figures are only rough."]}, "run_times": {"this_property": ["Our DFT code, r²SCAN single point with band energies, 12 runs (22 atoms, 6×6×6 k-mesh): from 12 s (bands at 20 k-points) to 69 s (bands at 570 k-points) on 16 vCPUs (AMD EPYC), summing to 8.1 min.", "BoltzTraP2, band interpolation and Boltzmann transport, 6 runs (22 atoms, 12 bands): from 4 s (20 irreducible k-points) to 33 s (1,140 irreducible k-points) on 4 vCPUs (AMD EPYC), summing to 62 s.", "Together these used 2.2 vCPU-hours."]}}